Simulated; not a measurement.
{"formula": "Rh2Pt", "space_group": "P-3m1", "property": "plasma frequency and Fermi velocity", "method": {"name": "r²SCAN", "program": "The DFT code and BoltzTraP2 26.3.1", "known_error": "In our tests on 28 metals, its plasma frequencies missed the measured ones by 13% in the median and were mostly too high, most of all in the magnets Fe and FeSn, at 1.7 and 2.6 times the measured."}, "notes": ["BoltzTraP2 interpolated the bands from 4288 irreducible k-points. The sums over the Fermi surface are at 300 K, without spin–orbit coupling. The plasma frequency is Drude's, unscreened. All electrons are taken to have one mean free path λ, which isn't calculated. Correlations that make electrons heavier are left out."], "structure": {"cell": {"a": 2.722, "c": 6.666}, "sites": [["Rh", "2d", "1/3", "2/3", 0.3404], ["Pt", "1a", 0, 0, 0]], "relaxed_in": "r²SCAN", "starting_structure": "a calculated one from the Alexandria database"}, "values": {"plasma_frequency_eV": 8.32, "rms_fermi_velocity_1e5_m_per_s": 5.0, "resistivity_times_mean_free_path_1e-16_ohm_m2": 3.84, "lowest_plasma_frequency_eV": 7.54, "highest_plasma_frequency_eV": 8.69, "resistivity_times_mean_free_path_along_best_axis_1e-16_ohm_m2": 3.59, "resistivity_times_mean_free_path_along_worst_axis_1e-16_ohm_m2": 4.49}, "ground_state": {"method": "r²SCAN", "program": "dft", "energy_above_hull_meV_per_atom": 18, "magnetic_order": "none"}, "notes_on_the_results": {"notes": ["The plasma frequency is 8.69 eV in the ab plane and 7.54 along c, with a root mean square of 8.32. On their own k-mesh, these sums have 1.51 states per eV and atom at the Fermi level.", "The resistivity times λ is 3.59 × 10⁻¹⁶ Ω m² in the ab plane and 4.49 along c, with a harmonic mean of 3.84.", "The remaining notes are on the crystal's structure and ground state.", "Another structure of this formula, one from OQMD in space group Pnma, lies 14 meV per atom below the crystal."]}, "run_times": {"this_property": ["r²SCAN single point with band energies, 9 runs (3 atoms, 1,125 k-points): from 12 s (bands at 204 k-points) to 26 s (bands at 1,429 k-points) on 4 vCPUs (Intel Xeon), summing to 2.8 min.", "BoltzTraP2, band interpolation and Boltzmann transport, 3 runs (3 atoms, 8 bands): from 13 s (204 irreducible k-points) to 19 s (1,429 irreducible k-points) on 4 vCPUs (AMD EPYC), summing to 50 s.", "BoltzTraP2, band interpolation and Boltzmann transport (3 atoms, 8 bands, 4,288 irreducible k-points): 81 s on 32 vCPUs (Intel Xeon).", "Together these used 58 vCPU-minutes."]}}